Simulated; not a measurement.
{"formula": "BiCmBr6", "space_group": "C2", "property": "relaxed structure and formation energy", "method": {"name": "r²SCAN+rVV10", "program": "dft", "known_error": "On compounds of Pa to Cm in our tests, with or without rVV10, it missed over 50 measured formation enthalpies by 0.07 to 0.08 eV per atom and 147 volumes by 2.2% on average."}, "notes": ["DFT took every step of the relaxation. No distortion of lower symmetry was looked for, except any that an order of spins or orbitals brings, so the crystal may be unstable against one.", "The values with spin–orbit coupling rest on a further run, with no atom moved and the spins started along c. All the others leave it out. With Pa to Cm we haven't tested the coupling's effect on the formation energy against measurement, and it can differ much between functionals and between programs.", "The hull is built from a list of measured and predicted phases of these elements, in the same method. Most of those were relaxed by a learned potential and then loosely by DFT, which in a few left the potential's cell as it was.", "In our tests the cohesive energies of Th to Cm missed by up to 1 eV per atom.", "Without spin–orbit coupling, which lowers free atoms of Tl, Pb, Bi and Po, the cohesive energy is too high.", "The density takes Cm's mass number as 247.", "A label such as Br1 counts that element's sites, in the structure's order.", "Through its 6 Br, Bi shares edges with 3 Cm. Through its 6 Br, Cm shares edges with 3 Bi.", "Our list of phases has no other structure of this formula, so none was compared.", "Nearly all the compounds of Cm from which the hull is built are copies of like elements' compounds, so a missing competing phase is likelier than usual.", "Curium has no stable isotope, so this crystal is radioactive.", "Without spin–orbit coupling, the gap in r²SCAN+rVV10 of a compound of Pb, Bi or Po can be far wider than the real one, as it is in PbTe and Bi₂Te₃.", "With spin–orbit coupling a gap in r²SCAN+rVV10 is usually too narrow, so it needn't be nearer the real one than the gap without.", "r²SCAN+rVV10 can choose the wrong magnetic order, or give one to a crystal that really has none."], "caution": "Some of these results are doubtful; see the notes after them.", "values": {"formation_energy_eV_per_atom": -1.41, "energy_above_hull_meV_per_atom": 26, "cohesive_energy_eV_per_atom": 3.36, "band_gap_eV": 3.33, "gap_is_direct": false, "least_direct_gap_eV": 3.46, "density_g_per_cm3": 5.45, "volume_Å3_per_atom": 35.66, "magnetic_order": "ferromagnetic", "kind_of_order_is_decided_in_this_method": false, "net_moment_μB_per_formula_unit": 7.0, "formation_energy_with_spin_orbit_eV_per_atom": -1.351, "band_gap_with_spin_orbit_eV": 2.65, "dimensions_of_bonding": 2, "is_polar": true, "nearest_neighbours_Å": {"Cm–Br": 2.86, "Bi–Br": 2.87}, "neighbours": {"Bi": "6 Br at 2.87 Å [BiBr₆ octahedron]", "Cm": "6 Br (2 at 2.86 and 4 at 2.87 Å) [CmBr₆ octahedron]", "Br1": "1 Cm at 2.87 Å and 1 Bi at 2.87 Å", "Br2": "1 Cm at 2.87 Å and 1 Bi at 2.87 Å", "Br3": "1 Cm at 2.86 Å and 1 Bi at 2.87 Å"}, "lowest_mixture_of_other_formulas": [{"formula": "BiBr3", "space_group": "C2/m", "share_of_atoms": 0.5, "formation_energy_eV_per_atom": -0.814, "structure_is_from": "the Materials Project"}, {"formula": "CmBr3", "space_group": "Cmcm", "share_of_atoms": 0.5, "formation_energy_eV_per_atom": -2.057, "structure_is_by_analogy": true}], "energy_above_that_mixture_meV_per_atom": 26}, "structure": {"cell": {"a": 7.211, "b": 12.462, "c": 6.784, "beta": 110.62}, "sites": [["Bi", "2a", 0, 0, 0], ["Cm", "2a", 0, 0.3327, 0], ["Br", "4c", 0.2389, 0.1667, 0.2593], ["Br", "4c", 0.2451, 0.3369, 0.747], ["Br", "4c", 0.2457, 0.9953, 0.7471]], "relaxed_in": "r²SCAN+rVV10", "before_relaxation": {"source": "a guess, made by putting other elements into another crystal's structure, with its cell estimated from like compounds, by learned potentials and a fit to DFT's volumes", "space_group": "C2", "cell": {"a": 7.378, "b": 12.777, "c": 7.256, "beta": 110.28}, "sites": [["Bi", "2a", 0, 0, 0], ["Cm", "2a", 0, 0.3347, 0], ["Br", "4c", 0.2192, 0.1692, 0.2343], ["Br", "4c", 0.2308, 0.3503, 0.759], ["Br", "4c", 0.2334, 0.98, 0.7563]]}}, "notes_on_the_results": {"notes": ["Another state ties with parallel spins, which are shown by convention.", "The lowest orders that were compared lie within 1 meV per magnetic atom of each other, so in this method the crystal would order only below about 10 K, if at all, unless other pairs of spins couple more strongly.", "The strongest bonds, judged by their lengths, form layers, and the shortest contact between those is Br–Br at 3.91 Å.", "The formation energy is relative to rhombohedral Bi, antiferromagnetic distorted double hcp Cm and solid Br₂.", "The magnetic order is undecided, since the lowest states are too close to rank with confidence.", "The gap depends on the order: in r²SCAN+rVV10 and on the same k-points, another state, with opposed spins and no net moment, has a gap that is 0.06 eV wider.", "The band gap runs from the top of the valence bands at a point near k = (0.21, 0.33, 0.17) in the majority spin to the bottom of the conduction bands at the zone-boundary point k = (0.5, 0.5, −0.5) in the other. The least direct gap within one spin lies at a point near k = (0.21, 0.02, 0.27). Here k is in the reciprocal axes of the conventional cell."]}, "run_times": {"relaxation_and_ground_state": ["r²SCAN+rVV10 single point, 10 runs (spin-polarised): from 33 s (8 atoms, 24 k-points, light settings) to 1.9 min (8 atoms, 36 k-points) on 4 vCPUs (Intel Xeon), summing to 8.6 min.", "r²SCAN+rVV10 single point, 5 runs (16 atoms, spin-polarised, light settings): from 13 s to 38 s (both of those: 32 k-points) on 16 vCPUs, summing to 2.2 min.", "r²SCAN+rVV10 relaxation, 5 runs (spin-polarised): from 34 s (8 atoms, 36 k-points, 2 steps) to 3.1 min (8 atoms, 36 k-points, 11 steps) on 16 vCPUs (Intel Xeon), summing to 10 min.", "r²SCAN+rVV10 single point with band energies, 3 runs (8 atoms, 150 k-points, spin-polarised): from 62 s (bands at 30 k-points) to 81 s (bands at 87 k-points) on 16 vCPUs (Intel Xeon), summing to 3.6 min.", "r²SCAN+rVV10 single point with band energies (8 atoms, 3×3×3 k-mesh, bands at 16 k-points, spin-polarised): 1.9 min on 4 vCPUs (Intel Xeon).", "r²SCAN+rVV10+SOC single point with band energies, 2 runs (8 atoms, 3×3×3 k-mesh): 2.0 min (bands at 16 k-points) and 6.0 min (with a search for the band edges over many further k-points) on 16 vCPUs.", "Together these used 7.2 vCPU-hours."]}}